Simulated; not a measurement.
{"formula": "Mg4Ag3Bi", "space_group": "R-3m", "property": "optical response and colour of a metal", "method": {"name": "r²SCAN", "program": "dft", "known_error": "In our tests on 21 metals, its reflectance near 633 nm missed the measured one by 4 percentage points in the median, but by 19 to 28 in copper, TiN and AuAl₂, and in an earlier test by 38 in VN."}, "notes": ["The spectrum is that of independent particles, without local fields or spin–orbit coupling. The free electrons' damping isn't calculated, but taken as 0.1 eV. The transitions between bands are smeared by 0.1 eV, and their lifetimes, which would smooth peaks and dips, are left out.", "A reflectance is a flat surface's at normal incidence, and the colour is that of its mirror reflection in daylight. They and ε are means over polarisations. The film is free-standing and has that mean ε, and the sunlight is AM1.5G. The sphere is far smaller than the wavelength, and a value for a range is a mean over photon energy. The dip is the lowest clear local minimum from 390 to 750 nm, and its place is only rough.", "r²SCAN puts the filled d bands of Ag too high, so any transitions from them begin too low, in a true metal by some tenths of an eV.", "The lowest plasmon is taken as the first energy at which ε₁ rises through zero with an ε₂ under 2, or under 5 if that zero is sharp. The strongest peak of energy loss can lie far higher. Over 8 eV ε₁ often grazes zero, so the plasmon can be many eV wide, and another zero could have counted. Its energy hasn't been tested against measurement."], "structure": {"cell": {"a": 4.705, "c": 25.769}, "sites": [["Mg", "6c", 0, 0, 0.1107], ["Mg", "6c", 0, 0, 0.3731], ["Ag", "3a", 0, 0, 0], ["Ag", "6c", 0, 0, 0.2664], ["Bi", "3b", 0, 0, 0.5]], "relaxed_in": "r²SCAN", "starting_structure": "a calculated one from the Alexandria database"}, "values": {"unscreened_plasma_energy_of_free_electrons_eV": 6.0, "polarisation_of_plasmon_and_onset": "none, as they are those of the mean ε", "lowest_plasmon_eV": 10.48, "interband_onset_eV": null, "reflectance_percent": {"450 nm": 69, "550 nm": 70, "633 nm": 67, "650 nm": 66}, "permittivity_at_633_nm": {"ε1": -12, "ε2": 23}, "dip_in_reflectance": {"wavelength_nm": 670, "reflectance_percent": 65}, "interband_ε2": {"0.5 eV": 44, "0.75 eV": 47, "1 eV": 39, "1.25 eV": 38, "1.5 eV": 27, "2 eV": 22, "3 eV": 8.2, "5 eV": 2.8}, "plasmonic_quality_−ε1/ε2_at_633_nm": 0.55, "colour_CIELAB": {"L*": 87, "a*": -2, "b*": 0, "C*": 2}, "sunlight_absorbed_by_an_opaque_piece_percent": 29, "daylight_through_a_10_nm_film_percent": 20, "width_of_hyperbolic_range_eV": 0.0, "absorption_of_a_small_sphere_in_water_um2_per_um3": {"400 to 700 nm": 14, "700 to 1350 nm": 4.2}, "mean_interband_ε2_from_800_to_2500_nm": 39}, "ground_state": {"method": "r²SCAN", "program": "dft", "energy_above_hull_meV_per_atom": 78, "magnetic_order": "none"}, "notes_on_the_results": {"notes": ["The free electrons' plasma energy is 6.00 eV (6.0 across c and 6.1 along c). With the transitions between bands, the lowest plasmon lies at 10.48 eV, where the mean ε₁ rises through zero and ε₂, with the free electrons' part, is 0.86.", "The mean ε₂ of the transitions between bands is already over 1 at 0.3 eV, the lowest energy that is looked at, so no onset is given. A clear window, in which it stays under 1 just above the plasmon, is looked for only where the plasmon lies under 5 eV.", "At 633 nm, by axis, ε is −6.4 + 21i across c and −25 + 25i along c. Depending on the polarisation, it reflects 61% across c and 77% along c, a contrast of 16 points.", "The absorption of a small sphere of it in water has no strong, clear peak between 0.5 and 5 eV, but rises to 193 μm² per μm³ by 5 eV. The sphere's plasmon needs ε₁ near −3.5 and a small ε₂."]}, "run_times": {"this_property": ["r²SCAN single point with independent-particle optics (8 atoms, 400 k-points, 106 bands, k·p interpolation between the k-points): 59 s on 4 vCPUs (AMD EPYC)."]}}